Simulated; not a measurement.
{"step": "SiH2Cl2* → SiH2Cl* + Cl*", "covered_by": "iPr-amd*, 2 in the cell, or 1.3 a nm²", "abbreviations": {"iPr-amd": "N,N'-diisopropylacetamidinate, C8H17N2"}, "face": "CoSi₂(111)", "about": "Part of a network of reactions for the thermal atomic layer deposition of CoSi2 on itself. The slab was cut from the crystal at rev-vdW-DF2's lattice (a = 5.349 Å), and is 10.7 Å thick, with its lowest 50% of atoms held and Si outermost. In rev-vdW-DF2 it had the lowest surface energy of 18 endings of 9 low-index faces that aren't polar, each in its smallest cell, at chemical potentials midway between those of the film's equilibria with its two neighbouring solids. In rev-vdW-DF2's tests of this slab with Cl, CO and an adatom, a finer k-mesh than the energies' moved an energy of adsorption by up to 0.02 eV (1.6%), a wider cell (where the site was the same) by 0.01 eV (1.2%), and more held layers by 0.09 eV (7.5%), where the percentages are of those energies' mean size.", "method": "Plane-wave PAW DFT in our DFT code. rev-vdW-DF2 made the structures and vibrations, from starts that learned potentials proposed, and r²SCAN+rVV10, optB88-vdW and RPBE are single points on those structures. optB88-vdW is close kin to rev-vdW-DF2, so their agreement shows little. RPBE has no dispersion, so it binds large fragments too weakly, to the slab and to each other. A star marks what is adsorbed. Energies are electronic, with no zero-point energy unless they say so. PET-MAD ran with D3 dispersion. The slab is Co48Si96, with its lowest 72 atoms held, in a cell of 1.49 nm² by 30 Å, with a dipole correction. Its k-mesh is 2×2 shifted for structures and 3×3 shifted for energies, which are extrapolated from a Gaussian smearing of 0.2 eV. Each energy had a search for lower electronic states. rev-vdW-DF2's also tested for a magnet, and the other methods have spin only where it found one. In a bond or a structure the slab's atoms are marked (s) and the layer's (l), and z is from the slab's highest atom under the layer alone. Atoms count as bonded within 1.22 times the sum of their covalent radii plus 0.1 Å, and hollows of different stacking aren't told apart. Wavenumbers are with the slab held still, so by the reduced mass the stretch of a bond to one of its atoms is too low, by up to about half where that atom is much the lighter. The layer is held still too, so the stretch of a heavy atom's bond to one of its light atoms can be several times too low. The layer's copies are spectators, and whatever the equation names is added to them. Every structure has that same count, which stay whole on the slab but are arranged anew, and its energy is taken against the layer alone, as its own search arranged it, which needn't be the lowest way. What is added can squeeze the spectators into the rest of a small cell, which can cost more than on a wide face at this coverage. Only a metal atom that is added, bare or in a complex, may bond to spectators, and not if one of its ligands is their like. Any other bond to one counts as another species, and so as another step. Whether such a layer would form, or last at a process's temperature, isn't tested here. Each reactant and product is at its lowest found, in a cell of its own with the whole layer. But SiH2Cl2* was sought by landing the free molecule, so a lower form may lie behind a barrier. A path may pass through such a form, and the values still count from the given one.", "the_layer_alone_in_rev-vdW-DF2": {"copies_by_their_bonds": {"N to 1 Co; N to 1 Si": 2}}, "search": "The learned potential PET-MAD began 18 scans and 40 guesses with the bonds half made, tried tops in 80 further arrangements of the spectators, and refined the lowest. DFT tried 2 of its lowest paths, and a lower one may exist. Moves between sites, of the spectators too, are taken to be faster than the step.", "known_errors": ["Against 15 barriers of small molecules on Ru, Rh, Ir and NiAl, derived from measurements (three are those of functionals that match molecular beams, one of them RPBE), the mean absolute error was 0.41 eV (46% of the mean size) in rev-vdW-DF2, 0.50 (55%) in r²SCAN+rVV10, 0.35 (39%) in optB88-vdW and 0.16 (18%) in RPBE. On average rev-vdW-DF2 put the 7 from the gas 0.56 eV (77%) too low, the 5 splittings on the surface 0.29 eV (31%) too low and the 3 recombinations 0.28 eV (22%) too high. In rev-vdW-DF2, 29 differences between them of over 0.2 eV (0.87 on average) were 58% off, and 86% had the right sign. So rev-vdW-DF2 missed our pass mark (0.2 eV and 25%, with differences under 50% off and 85% right in sign). RPBE met it. Trends between faces are barely tested. No measured case had a halogen, a precursor or a large ligand, or was on Mo or a silicide.", "That check is of clean faces. Among spectators only two values were checked, water's binding among O on Ru and CO's barrier to burning among O on Rh (with 0.44 of a layer, against the measured 0.5), and the mean absolute error was 0.18 eV (20% of the mean size) in rev-vdW-DF2, 0.33 (37%) in r²SCAN+rVV10, 0.18 (21%) in optB88-vdW and 0.27 (30%) in RPBE. These are too few for a pass.", "A lower arrangement may exist. A fragment that is no step's reactant has seldom had such a start.", "Of 161 random states and tops on covered faces, a search twice as long from another seed found one lower by over 0.1 eV for 29 (18%), by 1.12 eV at most, and only a higher one for 25. It found one for 1 of the 2 that had none.", "In 14 random cases with no spin in the narrower cells, VASP's r²SCAN+rVV10 gave the saddles' heights over their two ends within 0.008 eV of this program's on average (1.0% of their mean size), and 0.04 eV at worst."], "outcome": "The top is a saddle that was converged on DFT's forces, with a negative curvature along its mode. DFT relaxations from its two sides gave the structures before and after it. Those could stop at 0.05 eV/Å, so either may be a shelf and no true minimum.", "top_above_the_reactants_eV": {"covered": {"rev-vdW-DF2": 0.92, "r²SCAN+rVV10": 0.94, "optB88-vdW": 0.98, "RPBE": 1.94, "range": "1.02 eV, 85% of their mean size (0.06 eV without RPBE)"}, "clean": {"rev-vdW-DF2": 0.79, "r²SCAN+rVV10": 0.86, "optB88-vdW": 0.88, "RPBE": 1.01}}, "top_above_the_free_molecule_eV": {"covered": {"rev-vdW-DF2": 0.56, "r²SCAN+rVV10": 0.57, "optB88-vdW": 0.47, "RPBE": 2.19, "range": "1.72 eV, 182% of their mean size (0.10 eV without RPBE)", "signs": "agree"}, "clean": {"rev-vdW-DF2": 0.44, "r²SCAN+rVV10": 0.49, "optB88-vdW": 0.43, "RPBE": 1.19}}, "top_above_the_products_eV": {"covered": {"rev-vdW-DF2": 1.83, "r²SCAN+rVV10": 2.11, "optB88-vdW": 1.75, "RPBE": 1.75, "range": "0.36 eV, 19% of their mean size (0.36 eV without RPBE)"}, "clean": {"rev-vdW-DF2": 1.54, "r²SCAN+rVV10": 1.83, "optB88-vdW": 1.47, "RPBE": 1.41}}, "reaction_energy_eV": {"covered": {"rev-vdW-DF2": -0.91, "r²SCAN+rVV10": -1.17, "optB88-vdW": -0.77, "RPBE": 0.19, "range": "1.36 eV, 179% of their mean size (0.40 eV without RPBE)", "signs": "differ, but only by RPBE's"}, "clean": {"rev-vdW-DF2": -0.74, "r²SCAN+rVV10": -0.97, "optB88-vdW": -0.59, "RPBE": -0.4}}, "rise_of_the_top_from_the_clean_face_eV": {"rev-vdW-DF2": 0.12, "r²SCAN+rVV10": 0.07, "optB88-vdW": 0.04, "RPBE": 0.99, "range": "0.95 eV, 311% of their mean size (0.08 eV without RPBE)", "signs": "agree"}, "rates": {"about": "By transition-state theory, at kT/h over the highest in free energy of the top and the two sides, with no tunnelling, diffusion or count of equivalent paths. Where two fragments meet, a constant is per site, and is to be multiplied by both coverages. The adsorbate's atoms vibrate harmonically on a rigid slab, with imaginary modes and those under 50 cm⁻¹ raised to that, which understates the entropy of what is loosely bound. They leave out the layer's own vibrations and the entropy of its arrangements.", "°C": [200, 300, 400], "forward": {"rev-vdW-DF2_zero_point_change_to_the_top_eV": -0.03, "rev-vdW-DF2_prefactor_over_the_top_at_300_°C_per_s": "6.1e+11", "log10_rate_constant_per_s": {"rev-vdW-DF2": [2.3, 4.0, 5.1], "r²SCAN+rVV10": [2.1, 3.8, 5.0], "optB88-vdW": [1.7, 3.5, 4.7], "RPBE": [-8.5, -5.0, -2.5], "range": [10.8, 9.0, 7.6], "range_without_RPBE": [0.6, 0.5, 0.4]}}, "backward": {"rev-vdW-DF2_zero_point_change_to_the_top_eV": -0.01, "rev-vdW-DF2_prefactor_over_the_top_at_300_°C_per_s": "1.2e+13", "log10_rate_constant_per_s": {"rev-vdW-DF2": [-6.3, -2.9, -0.5], "r²SCAN+rVV10": [-9.3, -5.3, -2.6], "optB88-vdW": [-5.5, -2.2, 0.1], "RPBE": [-5.4, -2.2, 0.1], "range": [3.9, 3.1, 2.7], "range_without_RPBE": [3.8, 3.1, 2.7]}}, "from_the_gas": {"about": "Of an ideal gas that is trapped at every collision, and then either leaves or takes this step, on 15 sites a nm². It assumes a free way to where the path begins, which may be a ready hole in the layer, so the real chance may be orders of magnitude lower.", "collisions_per_site_and_s_at_10_Pa": [8000.0, 7300.0, 6700.0], "log10_chance_per_collision_if_the_way_in_is_free": {"rev-vdW-DF2": [-10.1, -8.9, -8.0], "r²SCAN+rVV10": [-10.2, -9.0, -8.1], "optB88-vdW": [-9.2, -8.1, -7.4], "RPBE": [-27.4, -23.2, -20.2], "range": [18.2, 15.1, 12.8], "range_without_RPBE": [1.0, 0.9, 0.7]}}}, "in_rev-vdW-DF2": {"apart": {"SiH2Cl2*": "it lies clear of the slab", "Cl*": "Cl to 1 Si", "SiH2Cl*": "Si to 1 Co and 1 Si"}, "along_the_path": {"before": {"eV_against_the_top_on_the_structures_mesh": -0.73, "parting_Si2–Cl5_Å": 2.05, "bonded": "it lies clear of the slab"}, "top": {"eV_against_the_top_on_the_structures_mesh": 0.0, "parting_Si2–Cl5_Å": 2.18, "bonded": "Si to 1 Si"}, "after": {"eV_against_the_top_on_the_structures_mesh": -1.28, "parting_Si2–Cl5_Å": 3.87, "bonded": "Si to 1 Si; Cl to 1 Si"}}, "at_the_top": {"bonds_to_the_slab_Å": {"Si2–Si(s)": [2.83]}, "own_bonds_Å": {"Cl1–Si2": 2.19, "Si2–H3": 1.5, "Si2–H4": 1.5, "Si2–Cl5": 2.18}, "bader_charge_e": -0.43, "bader_charges_e": {"Cl1": -0.75, "Si2": 2.34, "H3": -0.65, "H4": -0.64, "Cl5": -0.75}, "work_function_eV": {"the_layer_alone": 3.42, "with_it": 3.6}, "wavenumbers_cm-1": "155i 54 57 89 91 104 140 306 412 420 755 849 974 2091 2107", "to_the_nearest_spectators_Å": ["Cl1–H(l) 2.81", "Cl5–H(l) 2.82"], "structure_Å": "Cl1 0.00 0.00 2.64; Si2 -0.55 2.11 2.86; H3 0.10 2.10 4.21; H4 -2.03 2.11 3.05; Cl5 0.02 4.20 2.64; Si(s) -1.17 2.12 0.10; H(l) 2.73 0.16 3.27; H(l) 2.75 4.22 3.35"}}, "notes": ["Some of the clean face's values are from a cell of another width.", "In RPBE the reactant lies above the free molecule at this structure, so barriers and rates from that state mean little there."], "run_times": ["a search for a fragment's layers with the learned potential PET-MAD (279 atoms): 5,493 s on 16 vCPUs (AMD EPYC).", "anneals by molecular dynamics, and relaxations with a learned potential, and not DFT (198 atoms): 154 s on one shared H100.", "relaxations with a learned potential, and not DFT (198 atoms): 2 s on one shared H100.", "rev-vdW-DF2 relaxation of a slab in our DFT code, 4 runs (198 atoms): 214 to 551 s each on 16 vCPUs (AMD EPYC).", "rev-vdW-DF2 single point on a slab in our DFT code, with a search for lower electronic states, 3 runs (198 atoms): 85 to 1,160 s each on 16 vCPUs (AMD EPYC).", "a search for a fragment's poses with the learned potential PET-MAD (149 atoms): 615 s on 16 vCPUs (AMD EPYC).", "a search for a step's saddles with the learned potential PET-MAD, 2 runs (149 to 203 atoms): 2,669 to 8,202 s each on 16 vCPUs (AMD EPYC, Intel Xeon).", "a search for a fragment's poses among spectators with the learned potential PET-MAD (203 atoms): 903 s on 16 vCPUs (AMD EPYC).", "rev-vdW-DF2 search for a saddle and its ends in our DFT code, with the learned potential PET-MAD choosing the steps (203 atoms): 1,261 s on 16 vCPUs (AMD EPYC).", "r²SCAN+rVV10 single point on a slab in our DFT code, with a search for lower electronic states (198 atoms): 479 s on 16 vCPUs (Intel Xeon).", "optB88-vdW single point on a slab in our DFT code, with a search for lower electronic states (198 atoms): 148 s on 16 vCPUs (AMD EPYC).", "RPBE single point on a slab in our DFT code, with a search for lower electronic states (198 atoms): 284 s on 16 vCPUs (Intel Xeon).", "rev-vdW-DF2 single point on a slab in our DFT code, with a search for lower electronic states (203 atoms): 352 s on 32 vCPUs (AMD EPYC).", "r²SCAN+rVV10 single point on a slab in our DFT code, with a search for lower electronic states (203 atoms): 224 s on 32 vCPUs (AMD EPYC).", "optB88-vdW single point on a slab in our DFT code, with a search for lower electronic states (203 atoms): 64 s on 32 vCPUs (AMD EPYC).", "RPBE single point on a slab in our DFT code, with a search for lower electronic states (203 atoms): 64 s on 32 vCPUs (Intel Xeon).", "rev-vdW-DF2 force constants of an adsorbate by finite differences in our DFT code (203 atoms): 2,239 s on 16 vCPUs (Intel Xeon)."]}